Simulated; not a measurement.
{"formula": "YbPd", "space_group": "Pm-3m", "property": "surface energy and work function", "of": {"face": "(1 1 1)", "termination": "half a plane of Pd, with Yb at 1.00 Å beneath it as cut"}, "method": {"name": "r²SCAN on a slab", "program": "dft"}, "notes": ["The cut leaves half of one plane on each side, and a face that ends in a whole plane can have very different values.", "The slab is bare and stoichiometric. A learned potential (PET-OMat) chose its cut and starting positions, from which r²SCAN relaxed it.", "The values leave out spin–orbit coupling.", "The remaining notes are on the crystal's structure and ground state.", "A real form can lie above another if it is made at high pressure or temperature. DFT can also misrank two forms, as r²SCAN puts rutile above anatase, and hcp Co above bcc.", "r²SCAN binds trivalent Yb too weakly, by about 0.6 eV for each Yb atom beyond its usual error, and divalent YbCl₂ by 0.4, in our tests against measurement. It also puts Yb's filled 4f levels too high, which narrows the gap of a compound of divalent Yb or closes it."], "caution": "Some of these results are doubtful; see the notes after them.", "values": {"surface_energy_J_per_m2": null, "work_function_eV": null}, "structure": {"cell": {"a": 3.466}, "sites": [["Yb", "1a", 0, 0, 0], ["Pd", "1b", 0.5, 0.5, 0.5]], "relaxed_in": "r²SCAN", "starting_structure": "a measured one from the Crystallography Open Database", "slab": {"atoms": 24, "thickness_A": 12.0, "surface_cell": {"a": 4.9, "b": 8.49, "gamma": 90.0}}}, "ground_state": {"method": "r²SCAN", "program": "dft", "energy_above_hull_meV_per_atom": 16, "magnetic_order": "antiferromagnetic", "kind_of_order_is_decided_in_this_method": false}, "notes_on_the_results": {"notes": ["Those differ slightly, which adds to the error of any difference between the runs, and can by itself fail a check.", "The slab, or the cell that it's set against, may not have kept the crystal's state of spins and orbitals. So its figures are unreliable, and none is given as a value.", "The cut breaks 28.8 Yb–Pd (3.00 Å), 14.4 Pd–Pd (3.46 to 3.47 Å) and 14.4 Yb–Yb (3.46 to 3.47 Å) bonds per nm², for the two new faces together.", "The remaining notes are on the crystal's structure and ground state.", "The crystal lies 16 meV per atom above another structure of this formula, one built by analogy with a form of YPd, in space group Cmcm.", "The magnetic order is undecided, since the lowest states are too close to rank with confidence. DFT often gives a metal weak moments that the real one lacks, so this one's may not be real.", "Spin–orbit coupling takes the ground state's density of states at the Fermi level from 2.22 to 4.00 per eV per atom. So large a change may come from a sharp peak, and is then unreliable.", "Spin–orbit coupling takes the ground state's largest spin moment from 0.32 to 0.21 μB."], "on_the_method": {"known_error": "None applies, since it gives no value."}}, "run_times": {"this_property": ["The learned potential PET-OMat, first guess at the structure, which DFT may not use (4 atoms): 11 s on 4 vCPUs (AMD EPYC).", "The learned potential PET-OMat, screening and relaxations of candidate slabs, 3 runs (at most 96 atoms): from 21 s (1 face) to 58 s (7 faces) on 16 vCPUs (AMD EPYC), summing to 2.0 min.", "r²SCAN relaxation in a fixed cell, with its SCF unconverged, 3 runs (spin-polarised, cell with vacuum): from 6.6 min (12 atoms, 88 k-points) to 35 min (24 atoms, 40 k-points) on 16 vCPUs (AMD EPYC), summing to 63 min.", "r²SCAN relaxation in a fixed cell, 2 runs (12 atoms, spin-polarised, cell with vacuum, 4 steps): 4.6 min (64 k-points) and 24 min (88 k-points) on 16 vCPUs (AMD EPYC).", "r²SCAN relaxation in a fixed cell, 2 runs (24 atoms, 40 k-points, spin-polarised, cell with vacuum): 88 min (4 steps) and 99 min (5 steps) on 32 vCPUs (AMD EPYC).", "r²SCAN single point, with its SCF unconverged, 4 runs (spin-polarised, cell with vacuum): from 9.5 min (12 atoms, 192 k-points) to 59 min (24 atoms, 84 k-points) on 16 vCPUs (AMD EPYC), summing to 2.6 h.", "r²SCAN single point, 4 runs (spin-polarised, cell with vacuum): from 12 min (12 atoms, 192 k-points) to 2.2 h (24 atoms, 84 k-points) on 32 vCPUs, summing to 6.2 h.", "r²SCAN single point (12 atoms, 144 k-points, spin-polarised, cell with vacuum): 12 min on 16 vCPUs (AMD EPYC).", "r²SCAN single point, 3 runs (4 atoms, spin-polarised): from 31 s (2,736 k-points) to 93 s (2,772 k-points) on 4 vCPUs (AMD EPYC), summing to 3.3 min.", "r²SCAN single point (12 atoms, 144 k-points, spin-polarised, cell with vacuum): 36 s on 16 vCPUs (AMD EPYC).", "r²SCAN relaxation in a fixed cell, 2 runs (spin-polarised, cell with vacuum, 4 steps): 1.8 min (12 atoms, 64 k-points) and 3.6 min (24 atoms, 40 k-points) on 16 vCPUs (AMD EPYC).", "Together these used 370 vCPU-hours.", "These runs were for 6 cuts of its faces together."]}}